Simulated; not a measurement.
{"formula": "BaRuIn3", "space_group": "Pm-3m", "property": "Mössbauer parameters", "of": {"nucleus": "99Ru"}, "method": {"name": "r²SCAN", "program": "dft", "known_error": "In our tests its isomer shifts missed 11 measured ones by 0.06 mm/s on average, of a range of 1.9."}, "notes": ["The parameters are for atoms at rest. Velocities are for the γ ray of 89.4 keV.", "The hyperfine field rests on the calculated magnetic order, leaves out its orbital and dipolar parts, which can be as large, and isn't given as a value. In our tests on two oxides, with parallel spins, it was 0.9 and 2.9 times the measured one.", "The isomer shift is against Ru metal, from the density at the nucleus by a straight line that is fitted to the measured shifts of 11 sites. Four of those are complex ions, which we calculated in salts of our own choice."], "caution": "The crystal's structure or ground state is in some doubt; see the notes after the results.", "structure": {"cell": {"a": 5.186}, "sites": [["Ba", "1a", 0, 0, 0], ["Ru", "1b", 0.5, 0.5, 0.5], ["In", "3c", 0, 0.5, 0.5]], "relaxed_in": "r²SCAN", "starting_structure": "a calculated one from the Alexandria database"}, "values": {"sites": {"Ru": {"isomer_shift_mm_per_s": -0.46, "quadrupole_coupling_mm_per_s": 0, "contact_hyperfine_field_T": null}}}, "ground_state": {"method": "r²SCAN", "program": "dft", "energy_above_hull_meV_per_atom": 63, "magnetic_order": "ferromagnetic"}, "notes_on_the_results": {"notes": ["At Ru the calculation gives a contact hyperfine field of −6.6 T, counted as positive along the crystal's net spin moment.", "By Löwdin's projections, Ru's d orbitals hold 7.61 electrons. These counts move charge from anions to cations, so they compare only between sites with like neighbours, and to about 0.03 electron.", "The remaining notes are on the crystal's structure and ground state.", "DFT often gives a metal weak moments that the real one lacks, so this one's may not be real."]}, "run_times": {"this_property": ["r²SCAN single point with electric field gradients, 2 runs (5 atoms, spin-polarised): 41 s (1,372 k-points) and 71 s (2,916 k-points) on 4 vCPUs (AMD EPYC).", "r²SCAN single point (5 atoms, 686 k-points, spin-polarised): 25 s on 4 vCPUs (AMD EPYC).", "Together these used 9.1 vCPU-minutes."]}}